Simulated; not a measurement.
{"formula": "MgCdS2", "space_group": "R3m", "property": "pair of antisites", "of": {"defect": "Cd and Mg on each other's sites", "charge": 0}, "method": {"name": "r²SCAN supercell, relaxed in a fixed cell", "program": "dft", "known_error": "It wasn't checked against measurement; in our tests larger cells changed it by up to 0.52 eV, and may change it by more where the two atoms aren't neighbours or leave their sites."}, "notes": ["Two nearby atoms of unlike elements, from among Cd and Mg, were exchanged in a supercell of 64 atoms that repeats every 11.5 Å, and all atoms were relaxed in the fixed cell.", "Only the neutral defect was calculated, though in a crystal with a gap a charged one may cost less.", "The remaining notes are on the crystal's structure and ground state.", "The gap in r²SCAN is typically 20 to 30% too narrow, by our tests."], "caution": "Some of these results are doubtful; see the notes after them.", "structure": {"cell": {"a": 4.082, "c": 19.971}, "sites": [["Mg", "3a", 0, 0, 0], ["Cd", "3a", 0, 0, 0.4981], ["S", "3a", 0, 0, 0.3707], ["S", "3a", 0, 0, 0.8775]], "relaxed_in": "r²SCAN", "starting_structure": "a calculated one from the Alexandria database"}, "values": {"energy_to_exchange_two_nearby_atoms_eV": -0.05}, "ground_state": {"method": "r²SCAN", "program": "dft", "energy_above_hull_meV_per_atom": 20, "magnetic_order": "none"}, "notes_on_the_results": {"notes": ["The cheapest pair is Cd–Mg (4.05 Å), whose exchange takes −0.05 eV. Since that is below zero, the crystal is lower with some atoms exchanged than in this order.", "The mean distance to the atoms that were nearest to each site goes from 2.53 to 2.45 Å with Mg on Cd's site (4 S) and from 2.47 to 2.55 Å with Cd on Mg's site (4 S).", "The crystal's gap in r²SCAN is 2.42 eV, and the swap leaves no level deep in it, and no free electrons or holes.", "A learned potential (PET-OMat) gave DFT its first guesses, and found no other low minimum by pushing the atoms around this pair, leaving aside any in which it goes back. Also relaxed: Cd–Mg (4.11 Å), at the same energy."]}, "run_times": {"this_property": ["The learned potential PET-OMat, relaxations of a supercell with an antisite pair (64 atoms, 2 defect positions): 27 s on 16 vCPUs (AMD EPYC).", "r²SCAN relaxation in a fixed cell, 3 runs (64 atoms, 4 k-points): from 16 s to 18 s (both of those: 3 steps) on 16 vCPUs (AMD EPYC), summing to 50 s.", "r²SCAN single point, 6 runs (64 atoms): from 21 s (4 k-points, spin-polarised) to 51 s (3×3×3 k-mesh) on 16 vCPUs, summing to 3.2 min.", "r²SCAN single point, 2 runs (4 atoms): 5 s (64 k-points) and 7 s (432 k-points) on 4 vCPUs (AMD EPYC).", "Together these used 73 vCPU-minutes.", "Its runs, timed or not, include those on the perfect crystal."]}}